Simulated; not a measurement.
{"formula": "K2Zr(BO3)2", "space_group": "R-3m", "property": "point defect", "of": {"defect": "Zr vacancy"}, "method": {"name": "r²SCAN supercell at one k-point, searched from several starting structures in PBEsol, corrected for its size, and set against HSE06's band edges", "program": "VASP 6.6.1, with our DFT code for the band edges and the permittivity, and pydefect 0.10.1 for the correction", "known_error": "This sort of defect wasn't checked systematically, but donors' levels deeper than 0.1 eV were 0.4 eV from measured ones on average, and anion vacancies' 0.6 eV, and localised holes were up to 0.8 eV too deep; formation energies were 0.5 eV off for Schottky and Frenkel pairs, nearly all in halides, and a like calculation of neutral oxygen vacancies was 0.8 eV off."}, "notes": ["Charges from +2 to −4 were calculated, in a supercell of 66 atoms whose images lie 10.0 Å apart. There, at one mean-value k-point, away from Γ, VASP relaxed 48 defect structures with PBEsol, and then, with r²SCAN, the best at each charge that the defect held. A relaxation stops, often at its first step in the second functional, once it is predicted to gain under 4 meV more in the first or 8 meV in the second, and that gain is counted. One that runs out of steps may have up to 50 meV left. The size correction (after Kumagai and Oba) uses a static permittivity of 7.7 to 9.7 by axis.", "The remaining notes are on the crystal's structure and ground state.", "The gap in r²SCAN is typically 20 to 30% too narrow, by our tests."], "caution": "Some of these results are doubtful; see the notes after them.", "values": {"host_band_gap_eV": 5.3, "stable_charges": null, "transition_levels": [{"charges": "0/-2", "above_valence_band_eV": null, "below_conduction_band_eV": null}, {"charges": "-2/-3", "above_valence_band_eV": null, "below_conduction_band_eV": null}, {"charges": "-3/-4", "above_valence_band_eV": 2.93, "below_conduction_band_eV": 2.37, "kind": "hole localised at the defect"}], "formation_energy_with_fermi_level_at_valence_band_top_eV": {"0": null, "-2": 10.35, "-3": 12.23, "-4": 15.16}, "formation_energy_with_fermi_level_in_mid_gap_eV": 4.29, "growth_for_these_energies": {"favours_the_defect": "most", "chemical_potentials_from_elements_at_0_K_eV": {"Zr": -9.38}, "in_equilibrium_with": ["O₂ gas at 1000 K and 1 bar", "solid KBO₂ from the Materials Project"]}, "opposite_growth": {"chemical_potentials_from_elements_at_0_K_eV": {"Zr": -2.15}, "in_equilibrium_with": ["solid ZrB₂ from the Materials Project", "solid K₄Zr₅O₁₂ from the Materials Project"], "adds_to_formation_energy_eV": 7.24}, "unpaired_electrons": {"-2": 0, "-3": 1, "-4": 0}, "capture_of_a_carrier": {"charge_before": -3, "captures": "electron", "zero_phonon_line_eV": 2.37, "relaxation_energy_eV": 1.33, "mean_phonon_energy_meV": 98, "huang_rhys_factor": null, "classical_barrier_to_nonradiative_capture_eV": 0.2, "emission_peak_if_radiative_eV": 1.04, "emission_width_at_300_K_eV": 0.87}}, "structure": {"cell": {"a": 5.297, "c": 17.456}, "sites": [["K", "6c", 0, 0, 0.21], ["Zr", "3a", 0, 0, 0], ["B", "6c", 0, 0, 0.404], ["O", "18h", 0.15, 0.85, 0.5955]], "relaxed_in": "r²SCAN", "starting_structure": "a measured one from the Crystallography Open Database"}, "ground_state": {"method": "r²SCAN", "program": "our DFT code", "energy_above_hull_meV_per_atom": 0, "magnetic_order": "none"}, "notes_on_the_results": {"notes": ["Aligned by the mean electrostatic potential, HSE06's valence-band top lies 0.81 eV below r²SCAN's, and its conduction-band bottom 0.35 eV above r²SCAN's, whose gap is 4.13 eV with the supercell's settings. Unless it is said below, a deep level stays put while those edges move, so its depth changes by that edge's shift.", "The level (−2/−3) isn't settled, since if the localised hole comes out too deep, it comes out too near the valence band. The crossing (−2/−4) doesn't depend on that, and lies 2.41 eV above the valence-band top. At the level (−3/−4) the hole is localised on a single O (one with 1 B and 3 K neighbours). Its energy is taken from the orbital that it empties, in the distorted cell with that orbital filled, since r²SCAN would spread it out, and moves with the valence-band top from r²SCAN to HSE06.", "At a charge of −4, its 6 nearest O (at first 2.09 Å away) move about 0.6 Å outwards. At a charge of −2, one O atom nearby moves 1.3 Å, and then has 1 B at 1.43 Å and 1 O at 1.49 Å, while 4 other O atoms move 0.6 to 1.2 Å. At a charge of +2, with four unpaired electrons and 70% of the atoms' spin on six O, its 6 nearest O (at first 2.09 Å away) move about 0.25 Å outwards. At a charge of −3 the defect has the localised hole. 75% of its orbital is on one O, with 10% on another O nearby. The first O's bond to B, of 1.31 Å, lengthens by 0.06 Å, and its 3 bonds to K, of 2.58 to 2.62 Å, lengthen by between 0.17 and 0.30 Å. The O moves 0.55 Å relative to those neighbours.", "At a charge of −3 the defect can capture an electron from the conduction-band bottom, which frees 2.37 eV. The atoms then move, by 3.9 amu^½ Å in mass-weighted distance, and give 1.33 eV to phonons, so the emission peaks at 1.04 eV. Of that relaxation, 0.51 eV is the correction for the cell's size, mostly for the ions' polarisation beyond it. The motion and its forces are only those within the cell. By the forces that set off that motion, the phonons' mean energy is 98 meV, and so the Huang–Rhys factor is 14. That makes the band 0.85 eV wide at half its height in the cold, and 0.87 eV at 300 K. The two states' parabolas cross 0.20 eV up, which is the classical barrier to capture without light. Any error in HSE06's gap passes into these energies. Stiff modes rule the phonons' mean energy, and far softer ones the atoms' motion, so that Huang–Rhys factor can't be trusted. The electron is taken from its band's edge, though by this method it first traps itself in this crystal, by 0.34 eV, which would lower the zero-phonon line by as much. In our tests in GaN, this method's emission peaks were 0.15 to 0.9 eV too low.", "At a charge of −2 or above, the vacancy's holes can bond the anions around it in many ways. So further starting structures brought those anions together, or moved one towards the empty site. The most promising new structures, if any, were also relaxed in r²SCAN, and count where it finds them clearly lower. A still lower one isn't ruled out. The spin isn't settled, since with two unpaired electrons the charge of +2 lies only about 0.02 eV higher than with four.", "These further numbers aren't settled. States at a charge of +1, 0 and −1 aren't counted, since this method can't put a further, loosely held hole on the same footing as the trapped first one. If they are counted, then by r²SCAN's own states, at +2, +1, 0, −1, −2, −3 and −4, without the trapped one, (+2/0) lies 0.32 eV above the valence-band top, the metastable (+2/+1) lies 0.58 eV above the valence-band top, the metastable (−1/−2) lies 0.95 eV above the valence-band top, (0/−2) lies 1.37 eV above the valence-band top and the metastable (0/−1) lies 1.80 eV above the valence-band top.", "With the Fermi level at the conduction-band bottom, K on Zr's site and a distant vacancy of K together cost 2.1 eV less, so there this vacancy may turn into such a pair. By this method a hole also traps itself in the perfect crystal, by 0.45 eV, so no more than the rest of its depth binds it to the defect. A charge of −1 may be stable too, since there is only a bound on its energy. Whether a charge more positive than 0 is stable isn't known, since that turns on an energy that this method can't give.", "These numbers aren't settled, and are only for information. The charges that came out stable are +2, −2, −3 and −4. With the Fermi level at the valence-band top, the formation energy came out at 6.96 eV at a charge of +2 and 9.85 eV or less at 0. A bound isn't a run's energy, but that of the next charge with a weakly bound carrier added. Counted from the valence-band top, the runs put the level (+2/−2) at 0.85 eV and the level (−2/−3) at 1.88 eV.", "O₂ is taken as no richer than at 1000 K and 1 bar, and all else is at 0 K. With the Fermi level less than 1.51 eV below the conduction-band bottom its energy is below zero, so it would form until it had pushed the Fermi level back.", "The size correction reaches 4.8 eV, so the energy at a charge of −2 and −4 is less sure. Each charge's spin was chosen at a k-point that splits degenerate levels, and in PBEsol unless another came close there, so a higher one may be the true one. Only the nearest neighbours are listed, so longer bonds may be left out. HSE06 often makes so wide a gap too narrow, by a few tenths of an eV or, in the widest, by over 2 eV, so levels may lie further from one edge or both than is given, and one just inside the true gap may be missed. The edges' error also passes into the formation energies of charged states, and of those with a shallow or localised carrier."]}, "run_times": {"this_property": ["Our DFT code, r²SCAN single point (11 atoms, 108 k-points): 6 s on 4 vCPUs (Intel Xeon).", "Our DFT code, HSE06 single point with band energies (11 atoms, 50 k-points, bands at 1 k-point): 9 s on 16 vCPUs (AMD EPYC).", "Our DFT code, r²SCAN single point with band energies (11 atoms, 196 k-points, bands at 4 k-points): 6 s on 4 vCPUs (Intel Xeon).", "Our DFT code, r²SCAN DFPT Γ-point phonons, permittivity and Born charges with their ground state (11 atoms, 108 k-points, further k-points of its own for the field's response): 14 s on 16 vCPUs (Intel Xeon).", "pydefect, finite-size charge corrections, 50 runs: 1 to 4 s each on 4 vCPUs, summing to 2.1 min.", "Its runs, timed or not, include those on the perfect crystal, and any on an element, but not those behind its hull of competing phases."]}}